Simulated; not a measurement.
{"formula": "AgGa(SeO4)2", "space_group": "P-3", "property": "refractive index and optical absorption", "method": {"name": "r²SCAN by independent particles, moved to HSE06's gap, without excitons, local fields, phonons or spin–orbit coupling", "program": "dft", "known_error": "In our tests on 54 crystals with direct gaps over 1.2 eV, it missed the refractive index measured below the gap by 3% on average, while Abbe numbers were about a quarter too high, and absorption near the edge was often only half the measured."}, "notes": ["The remaining notes are on the crystal's structure and ground state.", "r²SCAN puts Cu's and Ag's filled d levels too high, so such a compound's gap is typically 0.8 to 1.5 eV too narrow, and can close."], "caution": "Some of these results are doubtful; see the notes after them.", "values": {"refractive_index_at_long_wavelengths": 1.82, "electronic_permittivity": 3.3, "refractive_index_at_589_nm": 1.84, "birefringence_at_long_wavelengths": 0.001, "birefringence_at_589_nm": 0.0, "abbe_number": 46, "onset_of_direct_absorption_at_1_per_μm_eV": 5.04, "onset_above_band_gap_eV": 0.92, "onset_of_direct_absorption_at_10_per_μm_eV": 5.91, "direct_absorption_at_589_nm_per_μm": 0, "efficiency_of_an_ideal_solar_cell_0.5_μm_thick_by_direct_absorption_percent": 0.0}, "structure": {"cell": {"a": 4.906, "c": 7.365}, "sites": [["Ag", "1a", 0, 0, 0], ["Ga", "1b", 0, 0, 0.5], ["Se", "2d", "1/3", "2/3", 0.2649], ["O", "2d", "1/3", "2/3", 0.0456], ["O", "6g", 0.0314, 0.3322, 0.3386]], "relaxed_in": "r²SCAN", "starting_structure": "a calculated one from the Alexandria database"}, "ground_state": {"method": "r²SCAN", "program": "dft", "energy_above_hull_meV_per_atom": 20, "magnetic_order": "none"}, "notes_on_the_results": {"notes": ["Every transition is moved up by 1.44 eV, which makes the least direct gap 4.19 eV, as in HSE06. The band gap in HSE06 is 4.12 eV, and without phonons nothing is absorbed between the two.", "The transition across r²SCAN's least direct gap, at Γ, is forbidden or nearly so: its Kane energy 2|p|²/m is under 0.01 eV. The first transition at that point whose mean Kane energy is 1 eV or more lies 1.54 eV higher.", "Direct absorption that is under 1 per μm, but can still matter in a thick piece, begins at the least direct gap of 4.19 eV.", "Some polarisation reaches 1 per μm at 4.96 eV, and at 5.27 eV all of them do, a spread of 0.31 eV. By axis, it is first reached at 4.96 eV across c and 5.27 eV along c.", "Up to 11 eV, the mean ε₂, smoothed by 0.1 eV, has peaks of 2.7 at 7.7 eV and 3.4 at 10.5 eV.", "Spin–orbit coupling, which is left out, narrows the least direct gap by 0.15 eV, and may move the onsets by as much.", "The onsets share the error of HSE06's gap. In our tests on crystals other than halides to which it gave 4 to 6 eV, HSE06 missed 14 measured band gaps by 0.4 eV on average, nearly always too narrow, and 28 edges of absorption by as much, either way.", "The remaining notes are on the crystal's structure and ground state.", "The crystal lies 20 meV per atom above another structure of this formula, one built by analogy with a form of AgGaS₂O₈, in space group C2/m."]}, "run_times": {"this_property": ["HSE06 single point with band energies (12 atoms, 75 k-points, bands at 4 k-points): 18 s on 16 vCPUs (AMD EPYC).", "r²SCAN single point with independent-particle optics (12 atoms, 150 k-points, 75-point k-mesh for the optics, 91 bands, k·p interpolation between the k-points): 31 s on 4 vCPUs (AMD EPYC).", "r²SCAN single point with independent-particle optics (12 atoms, 150 k-points, 1 k-point for the optics, 19 empty bands): 11 s on 4 vCPUs (AMD EPYC).", "Together these used 7.6 vCPU-minutes."]}}